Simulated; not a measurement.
{"formula": "LuAlO3", "space_group": "R-3c", "property": "refractive index and optical absorption", "method": {"name": "r²SCAN by independent particles, moved to HSE06's gap, without excitons, local fields, phonons or spin–orbit coupling", "program": "dft", "known_error": "In our tests on 54 crystals with direct gaps over 1.2 eV, it missed the refractive index measured below the gap by 3% on average, while Abbe numbers were about a quarter too high, and absorption near the edge was often only half the measured."}, "notes": ["r²SCAN puts lutetium's filled 4f level too high, so it may form the valence top here or mix into it, where a real crystal's doesn't.", "The onsets share the error of HSE06's gap. In our tests on 19 crystals other than halides to which it gave over 6 eV, HSE06 missed the measured gap, mostly an edge of absorption, by 0.65 eV on average, and was usually too narrow.", "The remaining notes are on the crystal's structure and ground state.", "The gap in r²SCAN is typically 20 to 30% too narrow, by our tests."], "caution": "The crystal's structure or ground state is in some doubt; see the notes after the results.", "values": {"refractive_index_at_long_wavelengths": 1.95, "electronic_permittivity": 3.79, "refractive_index_at_589_nm": 1.97, "refractive_index_at_589_nm_by_polarisation": {"across c": 1.98, "along c": 1.94}, "birefringence_at_long_wavelengths": 0.043, "birefringence_at_589_nm": 0.043, "abbe_number": 59, "onset_of_direct_absorption_at_1_per_μm_eV": 7.08, "onset_above_band_gap_eV": 0.11, "onset_of_direct_absorption_at_10_per_μm_eV": 7.54, "direct_absorption_at_589_nm_per_μm": 0, "efficiency_of_an_ideal_solar_cell_0.5_μm_thick_by_direct_absorption_percent": 0.0}, "measured": ["Measured on LuAlO3 (Pnma): refractive index 1.94 (single crystal, at 365 nm, Ce-activated).", "Measured on LuAlO3 (Pnma): refractive index 1.94 (298 K, Ce-activated)."], "structure": {"cell": {"a": 5.225, "c": 12.522}, "sites": [["Lu", "6a", 0, 0, 0.25], ["Al", "6b", 0, 0, 0], ["O", "18e", 0.4168, 0, 0.25]], "relaxed_in": "r²SCAN", "starting_structure": "a calculated one from the Open Quantum Materials Database"}, "ground_state": {"method": "r²SCAN", "program": "dft", "energy_above_hull_meV_per_atom": 63, "magnetic_order": "none"}, "notes_on_the_results": {"notes": ["Every transition is moved up by 0.93 eV, which makes the least direct gap 6.97 eV, as in HSE06. That is also its band gap.", "The transition across r²SCAN's least direct gap, at Γ, is allowed: its Kane energy 2|p|²/m is 3.04 eV, as a mean over polarisations (0.00 across c and 9.1 along c).", "Some polarisation reaches 1 per μm at 6.98 eV, and at 7.49 eV all of them do, a spread of 0.51 eV. By axis, it is first reached at 7.49 eV across c and 6.98 eV along c.", "Up to 14 eV, the mean ε₂, smoothed, has a peak of 7.5 at 9.6 eV.", "The remaining notes are on the crystal's structure and ground state.", "Another structure of this formula, one from the Materials Project in space group Pnma, lies 55 meV per atom below the crystal."]}, "run_times": {"this_property": ["HSE06 single point (10 atoms, 4×4×4 k-mesh): 6 s on 16 vCPUs (AMD EPYC).", "r²SCAN single point with independent-particle optics, 2 runs (10 atoms, 243 k-points): 8 s (1 k-point for the optics, 29 empty bands) and 3.1 min (37 empty bands) on 4 vCPUs (AMD EPYC).", "Together these used 15 vCPU-minutes."]}}